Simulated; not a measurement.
{"series": "Sn in the voids of amorphous diborides", "what_changes": "the metal", "about": "These values are gathered from the members' own records, and the series may have further members that aren't given here. A pair of members is compared in the methods that have both. The methods disagree on it if two put it in opposite orders, each by more than any stated margin, and it's otherwise too close to tell if one is within that margin. Signs are counted likewise. A percentage is null where the mean size is within the margin. Agreement between methods doesn't show that they're right.", "quantities": [{"quantity": "the mean solution energy of an extra atom that was put into a void, against its element, in eV", "methods_and_checks": ["Plane-wave PAW DFT, on paths that a learned potential proposed, in cells of 100 to 120 atoms that learned potentials quenched. The other methods are single points on them, and PBEsol's and RPBE's are scaled to their own volumes. This missed its check. It rests on three loose measurements of Cu's activation energy, with a mark of 25% on average. The last probably includes the energy of solution, and our mean top over the element is 58% under it. We found no value that we could use for amorphous Ta–N, Ta–Si–N, Ti–Si–N, W–N or a carbide. In 32 scored cases in metallic glasses the same barrier was on average 53% off, and too low in all. So these single hops' barriers and rates shouldn't be taken for those of long-range diffusion. No solution energy was checked. Sites differ, so in nitrides and carbides a case's mean solution energy has a standard error of about 0.24 eV (34% of its typical size), and its mean barrier one of 0.23 eV (18%). In other hosts those are 0.16 eV (26%) and 0.18 eV (16%)."], "members": [{"member": "amorphous TiB₂"}, {"member": "amorphous ZrB₂", "note": "In 4 of 6 places it took a host atom's site. Its record has doubts on 1 of 6 places.", "r²SCAN": 1.5, "PBEsol": 1.32, "RPBE": 1.54}, {"member": "amorphous TaB₂", "note": "In 2 of 6 places it took a host atom's site. Its record has doubts on 2 of 6 places.", "r²SCAN": 3.38, "PBEsol": 2.97, "RPBE": 3.21}]}, {"quantity": "the mean barrier of the lowest single hop that was found from where it came to rest, in eV", "methods_and_checks": ["Plane-wave PAW DFT, on paths that a learned potential proposed, in cells of 100 to 120 atoms that learned potentials quenched. The other methods are single points on them, and PBEsol's and RPBE's are scaled to their own volumes. This missed its check. It rests on three loose measurements of Cu's activation energy, with a mark of 25% on average. The last probably includes the energy of solution, and our mean top over the element is 58% under it. We found no value that we could use for amorphous Ta–N, Ta–Si–N, Ti–Si–N, W–N or a carbide. In 32 scored cases in metallic glasses the same barrier was on average 53% off, and too low in all. So these single hops' barriers and rates shouldn't be taken for those of long-range diffusion. No solution energy was checked. Sites differ, so in nitrides and carbides a case's mean solution energy has a standard error of about 0.24 eV (34% of its typical size), and its mean barrier one of 0.23 eV (18%). In other hosts those are 0.16 eV (26%) and 0.18 eV (16%)."], "members": [{"member": "amorphous TiB₂", "note": "In 2 of 6 places it took a host atom's site. Its record has doubts on 3 of 6 places.", "r²SCAN": 3.11, "PBEsol": 3.12, "RPBE": 2.98}, {"member": "amorphous ZrB₂", "note": "In 4 of 6 places it took a host atom's site. Its record has doubts on 1 of 6 places.", "r²SCAN": 3.44, "PBEsol": 3.51, "RPBE": 3.3}, {"member": "amorphous TaB₂", "note": "In 2 of 6 places it took a host atom's site. Its record has doubts on 2 of 6 places.", "r²SCAN": 2.7, "PBEsol": 2.88, "RPBE": 2.58}], "agreement": {"margin": 0.05, "all methods": {"on_each_member's_sign": {"agree": 3, "disagree": 0}, "on_each_pair's_order": {"agree": 3, "disagree": 0}}, "PBEsol against r²SCAN": {"on_each_member's_sign": {"agree": 3, "disagree": 0}, "on_each_pair's_order": {"agree": 3, "disagree": 0}, "mean_difference": 0.0867, "mean_absolute_difference_as_percent_of_the_mean_size": 2.8, "mean_absolute_difference_in_changes_between_members_as_percent_of_their_mean_size": 23.0}, "RPBE against r²SCAN": {"on_each_member's_sign": {"agree": 3, "disagree": 0}, "on_each_pair's_order": {"agree": 3, "disagree": 0}, "mean_difference": -0.13, "mean_absolute_difference_as_percent_of_the_mean_size": 4.2, "mean_absolute_difference_in_changes_between_members_as_percent_of_their_mean_size": 2.7}}}, {"quantity": "the mean energy at that hop's top, against the guest's element, in eV", "methods_and_checks": ["Plane-wave PAW DFT, on paths that a learned potential proposed, in cells of 100 to 120 atoms that learned potentials quenched. The other methods are single points on them, and PBEsol's and RPBE's are scaled to their own volumes. This missed its check. It rests on three loose measurements of Cu's activation energy, with a mark of 25% on average. The last probably includes the energy of solution, and our mean top over the element is 58% under it. We found no value that we could use for amorphous Ta–N, Ta–Si–N, Ti–Si–N, W–N or a carbide. In 32 scored cases in metallic glasses the same barrier was on average 53% off, and too low in all. So these single hops' barriers and rates shouldn't be taken for those of long-range diffusion. No solution energy was checked. Sites differ, so in nitrides and carbides a case's mean solution energy has a standard error of about 0.24 eV (34% of its typical size), and its mean barrier one of 0.23 eV (18%). In other hosts those are 0.16 eV (26%) and 0.18 eV (16%)."], "members": [{"member": "amorphous TiB₂"}, {"member": "amorphous ZrB₂", "note": "In 4 of 6 places it took a host atom's site. Its record has doubts on 1 of 6 places.", "r²SCAN": 4.94, "PBEsol": 4.82, "RPBE": 4.84}, {"member": "amorphous TaB₂", "note": "In 2 of 6 places it took a host atom's site. Its record has doubts on 2 of 6 places.", "r²SCAN": 6.09, "PBEsol": 5.85, "RPBE": 5.79}]}]}